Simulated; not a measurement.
{"formula": "CaSiO3", "space_group": "C2/c", "property": "point defect", "of": {"defect": "Ca vacancy", "site": ["Ca", "4a", 0, 0, 0]}, "method": {"name": "r²SCAN supercell at one k-point, searched from several starting structures in PBEsol, corrected for its size, and set against HSE06's band edges", "program": "VASP 6.6.1, with our DFT code for the band edges and the permittivity, and pydefect 0.10.1 for the correction", "known_error": "This sort of defect wasn't checked systematically, but donors' levels deeper than 0.1 eV were 0.4 eV from measured ones on average, and anion vacancies' 0.6 eV, and localised holes were up to 0.8 eV too deep; formation energies were 0.5 eV off for Schottky and Frenkel pairs, nearly all in halides, and a like calculation of neutral oxygen vacancies was 0.8 eV off."}, "notes": ["The remaining notes are on the crystal's structure and ground state.", "A real form can lie above another if it is made at high pressure or temperature. DFT can also misrank two forms, as r²SCAN puts rutile above anatase, and hcp Co above bcc.", "The gap in r²SCAN is typically 20 to 30% too narrow, by our tests."], "caution": "Some of these results are doubtful; see the notes after them.", "structure": {"cell": {"a": 6.826, "b": 11.846, "c": 19.59, "beta": 90.65}, "sites": [["Ca", "4a", 0, 0, 0], ["Ca", "4e", 0, 0.0045, 0.25], ["Ca", "4e", 0, 0.3288, 0.25], ["Ca", "4e", 0, 0.6578, 0.25], ["Ca", "8f", 0.0111, 0.3355, 0.5004], ["Si", "8f", 0.0933, 0.1703, 0.6279], ["Si", "8f", 0.2016, 0.2027, 0.1222], ["Si", "8f", 0.2066, 0.4615, 0.1249], ["O", "8f", 0.0517, 0.0574, 0.8739], ["O", "8f", 0.0561, 0.2815, 0.8748], ["O", "8f", 0.1096, 0.3327, 0.1237], ["O", "8f", 0.1452, 0.1491, 0.1936], ["O", "8f", 0.1523, 0.1546, 0.0479], ["O", "8f", 0.1547, 0.4876, 0.6974], ["O", "8f", 0.1581, 0.4849, 0.5524], ["O", "8f", 0.1911, 0.1721, 0.7022], ["O", "8f", 0.2009, 0.1703, 0.5565]], "relaxed_in": "r²SCAN", "starting_structure": "a measured one from the Crystallography Open Database"}, "values": {"host_band_gap_eV": 6.54, "stable_charges": [0, -1, -2], "further_charges_may_be_stable": true, "transition_levels": [{"charges": "0/-1", "above_valence_band_eV": null, "below_conduction_band_eV": null}, {"charges": "-1/-2", "above_valence_band_eV": 2.24, "below_conduction_band_eV": 4.3, "kind": "hole localised at the defect"}], "formation_energy_with_fermi_level_at_valence_band_top_eV": {"+2": 5.72, "0": null, "-1": 5.95, "-2": 8.19}, "formation_energy_with_fermi_level_in_mid_gap_eV": 1.65, "growth_for_these_energies": {"favours_the_defect": "most", "chemical_potentials_from_elements_at_0_K_eV": {"Ca": -6.13}, "in_equilibrium_with": ["O₂ gas at 1000 K and 1 bar", "solid SiO₂ from the Materials Project"]}, "opposite_growth": {"chemical_potentials_from_elements_at_0_K_eV": {"Ca": -2.46}, "in_equilibrium_with": ["elemental Si", "solid Ca₃Si₂O₇ from the Materials Project"], "adds_to_formation_energy_eV": 3.68}, "unpaired_electrons": {"-1": 1, "-2": 0}, "capture_of_a_carrier": {"charge_before": -1, "captures": "electron", "zero_phonon_line_eV": 4.3, "relaxation_energy_eV": 1.69, "mean_phonon_energy_meV": 73, "huang_rhys_factor": 23.2, "classical_barrier_to_nonradiative_capture_eV": 1.0, "emission_peak_if_radiative_eV": 2.61, "emission_width_at_300_K_eV": 0.88}}, "ground_state": {"method": "r²SCAN", "program": "our DFT code", "energy_above_hull_meV_per_atom": 17, "magnetic_order": "none"}, "notes_on_the_results": {"notes": ["Charges from +2 to −2 were calculated, in a supercell of 180 atoms whose images lie 11.8 Å apart. There, at one mean-value k-point, away from Γ, VASP relaxed 43 defect structures with PBEsol, and then, with r²SCAN, the best at each charge that the defect held. A relaxation stops, often at its first step in the second functional, once it is predicted to gain under 4 meV more in the first or 8 meV in the second, and that gain is counted. One that runs out of steps may have up to 50 meV left. The size correction (after Kumagai and Oba) uses a static permittivity of 7.6 to 10.1 by axis. Of three sites it is on the one that is lowest at a charge of −2, by 0.08 and 0.11 eV in PBEsol. Its other charges were started only there, and on another site its levels may differ. Of the five sites that Ca has, only three were calculated.", "Aligned by the mean electrostatic potential, HSE06's valence-band top lies 0.79 eV below r²SCAN's, and its conduction-band bottom 0.30 eV above r²SCAN's, whose gap is 5.45 eV with the supercell's settings. Unless it is said below, a deep level stays put while those edges move, so its depth changes by that edge's shift.", "The level (0/−1) isn't given: a further hole may well be held like the one before it, but this method can't show how deeply. At the level (−1/−2) the hole is localised on a single O (one with 2 Ca and 1 Si neighbours). Its energy is taken from the orbital that it empties, in the distorted cell with that orbital filled, since r²SCAN would spread it out, and moves with the valence-band top from r²SCAN to HSE06. It isn't known whether the defect can turn positive.", "At a charge of −2, its 8 nearest O (at first 2.30 to 2.67 Å away) move by up to 0.3 Å outwards. At a charge of −1 the defect has the localised hole. 85% of its orbital is on one O. The O's bond to Si, of 1.57 Å, lengthens by 0.07 Å, and its 2 bonds to Ca, of 2.22 to 2.48 Å, lengthen by between 0.13 and 0.87 Å. The O moves 0.20 Å out of the plane of those three.", "At a charge of +2 it or the atoms near it can rearrange, but the best such structure that was found misses being stable by 0.02 eV where it comes nearest: one O atom nearby moves 2.3 Å, into the empty site, and then has 2 O at 1.47 Å.", "At a charge of −1 the defect can capture an electron from the conduction-band bottom, which frees 4.30 eV. The atoms then move, by 4.5 amu^½ Å in mass-weighted distance, and give 1.69 eV to phonons, so the emission peaks at 2.61 eV. Of that relaxation, 0.33 eV is the correction for the cell's size, mostly for the ions' polarisation beyond it. The motion and its forces are only those within the cell. By the forces that set off that motion, the phonons' mean energy is 73 meV, and so the Huang–Rhys factor is 23. That makes the band 0.83 eV wide at half its height in the cold, and 0.88 eV at 300 K. The two states' parabolas cross 1.0 eV up, which is the classical barrier to capture without light. Any error in HSE06's gap passes into these energies. Stiff modes rule the phonons' mean energy, so the Huang–Rhys factor is a lower bound. In our tests in GaN, this method's emission peaks were 0.15 to 0.9 eV too low.", "At a charge of +2 and 0 at least one starting structure didn't settle, or rearranged the whole cell, and is left out. At a charge of 0 or above, the vacancy's holes can bond the anions around it in many ways. So further starting structures brought those anions together, or moved one towards the empty site. The most promising new structures, if any, were also relaxed in r²SCAN, and count where it finds them clearly lower. A still lower one isn't ruled out.", "These further numbers aren't settled. States at a charge of +1 and 0 aren't counted, since this method can't put a further, loosely held hole on the same footing as the trapped first one. If they are counted, then by r²SCAN's own states, at +2, +1, 0, −1 and −2, without the trapped one, (+1/0) lies 0.61 eV above the valence-band top, and (0/−1) lies 1.12 eV above the valence-band top.", "By this method a hole also traps itself in the perfect crystal, by 1.05 eV, so no more than the rest of its depth binds it to the defect.", "These numbers aren't settled, and are only for information. With the Fermi level at the valence-band top, the formation energy came out at 5.70 eV or less at a charge of 0. A bound isn't a run's energy, but that of the next charge with a weakly bound carrier added.", "O₂ is taken as no richer than at 1000 K and 1 bar, and all else is at 0 K. With the Fermi level less than 2.44 eV below the conduction-band bottom its energy is below zero, so it would form until it had pushed the Fermi level back.", "Only the nearest neighbours are listed, so longer bonds may be left out. HSE06 often makes so wide a gap too narrow, by a few tenths of an eV or, in the widest, by over 2 eV, so levels may lie further from one edge or both than is given, and one just inside the true gap may be missed. The edges' error also passes into the formation energies of charged states, and of those with a shallow or localised carrier.", "The remaining notes are on the crystal's structure and ground state.", "The crystal lies 17 meV per atom above another structure of this formula, a measured one (COD 9005777) in space group P-1."]}, "run_times": {"this_property": ["Our DFT code, r²SCAN single point (60 atoms, 12 k-points): 9 s on 16 vCPUs (AMD EPYC).", "Our DFT code, HSE06 single point (60 atoms, 9 k-points): 1.7 min on 32 vCPUs (AMD EPYC).", "Our DFT code, r²SCAN single point with band energies (60 atoms, 30 k-points, bands at 4 k-points): 29 s on 16 vCPUs (AMD EPYC).", "Our DFT code, r²SCAN DFPT Γ-point phonons, permittivity and Born charges with their ground state (60 atoms, 12 k-points, further k-points of its own for the field's response): 4.5 min on 16 vCPUs (AMD EPYC).", "pydefect, finite-size charge corrections, 43 runs: 2 to 9 s each on 4 vCPUs (AMD EPYC), summing to 2.8 min.", "Its runs, timed or not, include those on the perfect crystal, and any on an element, but not those behind its hull of competing phases."]}}